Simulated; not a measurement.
{"formula": "Ba2LaSbO6", "space_group": "R-3", "property": "point defect", "of": {"defect": "Sb on La's site"}, "method": {"name": "r²SCAN supercell at one k-point, searched from several starting structures in PBEsol, corrected for its size, and set against HSE06's band edges", "program": "VASP 6.6.1, with our DFT code for the band edges and the permittivity, and pydefect 0.10.1 for the correction", "known_error": "This sort of defect wasn't checked systematically, but donors' levels deeper than 0.1 eV were 0.4 eV from measured ones on average, and anion vacancies' 0.6 eV; formation energies were 0.5 eV off for Schottky and Frenkel pairs, nearly all in halides, and a like calculation of neutral oxygen vacancies was 0.8 eV off."}, "notes": ["Charges from +2 to −4 were calculated, in a supercell of 60 atoms whose images lie 10.5 Å apart. There, at one mean-value k-point, away from Γ, VASP relaxed 20 defect structures with PBEsol, and then, with r²SCAN, the best at each charge that the defect held. A relaxation stops, often at its first step in the second functional, once it is predicted to gain under 4 meV more in the first or 8 meV in the second, and that gain is counted. One that runs out of steps may have up to 50 meV left. The size correction (after Kumagai and Oba) uses a static permittivity of 20 to 27 by axis.", "The remaining notes are on the crystal's structure and ground state.", "The gap in r²SCAN is typically 20 to 30% too narrow, by our tests."], "caution": "Some of these results are doubtful; see the notes after them.", "structure": {"cell": {"a": 6.14, "c": 14.852}, "sites": [["Ba", "6c", 0, 0, 0.2517], ["La", "3a", 0, 0, 0], ["Sb", "3b", 0, 0, 0.5], ["O", "18f", 0.031, 0.4669, 0.2441]], "relaxed_in": "r²SCAN", "starting_structure": "a calculated one from the Materials Project"}, "values": {"host_band_gap_eV": 5.85, "stable_charges": [2, 0, -2, -4], "transition_levels": [{"charges": "+2/0", "above_valence_band_eV": 2.93, "below_conduction_band_eV": 2.93}, {"charges": "0/-2", "above_valence_band_eV": 4.36, "below_conduction_band_eV": 1.49}, {"charges": "-2/-4", "above_valence_band_eV": 4.42, "below_conduction_band_eV": 1.44}], "formation_energy_with_fermi_level_at_valence_band_top_eV": {"+2": -5.17, "+1": -1.78, "0": 0.69, "-1": 5.53, "-2": 9.41, "-3": 14.35, "-4": 18.25}, "formation_energy_with_fermi_level_in_mid_gap_eV": 0.68, "growth_for_these_energies": {"favours_the_defect": "most", "chemical_potentials_from_elements_at_0_K_eV": {"Sb": -0.75, "La": -6.7}, "in_equilibrium_with": ["solid Ba₄Sb₂O₉ (structure by analogy)", "solid Ba₂Sb₂O₅ from the Materials Project", "solid BaSb₂O₆ from the Materials Project"]}, "opposite_growth": {"chemical_potentials_from_elements_at_0_K_eV": {"Sb": -5.59, "La": -7.6}, "in_equilibrium_with": ["O₂ gas at 1000 K and 1 bar", "solid BaO from the Materials Project", "solid BaLa₂O₄ from the Materials Project"], "adds_to_formation_energy_eV": 3.94}, "capture_of_a_carrier": {"charge_before": 1, "captures": "electron", "zero_phonon_line_eV": 3.38, "relaxation_energy_eV": 0.94, "mean_phonon_energy_meV": 63, "huang_rhys_factor": 14.9, "classical_barrier_to_nonradiative_capture_eV": 1.58, "emission_peak_if_radiative_eV": 2.44, "emission_width_at_300_K_eV": 0.63}}, "ground_state": {"method": "r²SCAN", "program": "our DFT code", "energy_above_hull_meV_per_atom": 0, "magnetic_order": "none"}, "notes_on_the_results": {"notes": ["Aligned by the mean electrostatic potential, HSE06's valence-band top lies 0.77 eV below r²SCAN's, and its conduction-band bottom 0.24 eV above r²SCAN's, whose gap is 4.85 eV with the supercell's settings. These values leave out spin–orbit coupling, which hardly changes the ground state's gap. Unless it is said below, a deep level stays put while those edges move, so its depth changes by that edge's shift.", "The level (+2/0) takes more than one electron at once (negative U), and there the charge +1 lies 0.46 eV higher. The level (0/−2) takes more than one electron at once (negative U), and there the charge −1 lies 0.48 eV higher. The level (−2/−4) takes more than one electron at once (negative U), and there the charge −3 lies 0.52 eV higher.", "At a charge of +2, it has 6 O at 2.04 Å, where La had 6 O at 2.37 Å. At a charge of 0, it has 6 O at 2.24 to 2.33 Å, where La had 6 O at 2.37 Å. At a charge of −2, it has 6 O at 1.91 to 2.50 Å, where La had 6 O at 2.37 Å. At a charge of −4, it has 5 O at 1.94 to 2.43 Å, where La had 6 O at 2.37 Å (of which 1 O is now 2.61 Å away).", "At a charge of +1 the defect can capture an electron from the conduction-band bottom, which frees 3.38 eV. The atoms then move, by 1.8 amu^½ Å in mass-weighted distance, and give 0.94 eV to phonons, so the emission peaks at 2.44 eV. Of that relaxation, 0.35 eV is the correction for the cell's size, mostly for the ions' polarisation beyond it. The motion and its forces are only those within the cell. By the forces that set off that motion, the phonons' mean energy is 63 meV, and so the Huang–Rhys factor is 15. That makes the band 0.58 eV wide at half its height in the cold, and 0.63 eV at 300 K. The two states' parabolas cross 1.6 eV up, which is the classical barrier to capture without light. Any error in HSE06's gap passes into these energies. This capture is at the level (+1/0), 2.47 eV above the valence-band top and 3.38 eV below the conduction-band bottom. That isn't among the levels above, since the state at a charge of +1 misses being stable by 0.46 eV where it comes nearest. In that state, with one unpaired electron, it has 6 O at 2.16 to 2.19 Å, where La had 6 O at 2.37 Å. Stiff modes rule the phonons' mean energy, so the Huang–Rhys factor is a lower bound. The electron is taken from its band's edge, though by this method it first traps itself in this crystal, by 0.93 eV, which would lower the zero-phonon line by as much. In our tests in GaN, this method's emission peaks were 0.15 to 0.9 eV too low.", "At a charge of −4 at least one starting structure didn't settle, or rearranged the whole cell, and is left out. Much of the conduction-band bottom lies on La, whose 4f levels r²SCAN misplaces, so the defect's levels are less sure than usual.", "O₂ is taken as no richer than at 1000 K and 1 bar, and all else is at 0 K. With the Fermi level less than 2.58 eV above the valence-band top, or less than 1.29 eV below the conduction-band bottom, its energy is below zero, so it would form until it had pushed the Fermi level back.", "Only the nearest neighbours are listed, so longer bonds may be left out. HSE06 often makes so wide a gap too narrow, by a few tenths of an eV or, in the widest, by over 2 eV, so levels may lie further from one edge or both than is given, and one just inside the true gap may be missed. The edges' error also passes into the formation energies of charged states, and of those with a shallow or localised carrier."]}, "run_times": {"this_property": ["Our DFT code, r²SCAN single point (10 atoms, 4×4×4 k-mesh): 7 s on 4 vCPUs (AMD EPYC).", "Our DFT code, HSE06 single point with band energies (10 atoms, 3×3×3 k-mesh, bands at 1 k-point): 16 s on 16 vCPUs (AMD EPYC).", "Our DFT code, r²SCAN single point with band energies (10 atoms, 5×5×5 k-mesh, bands at 4 k-points): 10 s on 4 vCPUs (AMD EPYC).", "Our DFT code, r²SCAN DFPT Γ-point phonons, permittivity and Born charges with their ground state (10 atoms, 4×4×4 k-mesh, further k-points of its own for the field's response): 22 s on 16 vCPUs (AMD EPYC).", "pydefect, finite-size charge corrections, 24 runs: 1 to 3 s each on 4 vCPUs (AMD EPYC), summing to 52 s.", "Its runs, timed or not, include those on the perfect crystal, and any on an element, but not those behind its hull of competing phases."]}}